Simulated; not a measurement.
{"formula": "Dy2OS2", "space_group": "Pnma", "property": "point defect", "of": {"defect": "N on O's site"}, "method": {"name": "HSE06 supercell at one k-point, with the atoms held where r²SCAN left them after a search in PBEsol, and corrected for its size", "program": "VASP 6.6.1, with our DFT code for the band gap and the permittivities, and pydefect 0.10.1 for the correction", "known_error": "Only two deep acceptors' levels were checked, which were 0.06 and 0.13 eV deeper than measured; it binds localised holes less deeply than our study in r²SCAN, by up to 2 eV in the widest gaps."}, "notes": ["Charges from +1 to −1 were calculated, in a supercell of 80 atoms whose images lie 10.1 Å apart. There, at one mean-value k-point, away from Γ, VASP relaxed eight defect structures with PBEsol, and then, with r²SCAN, the best at each charge that the defect held. A relaxation stops, often at its first step in the second functional, once it is predicted to gain under 4 meV more in the first or 8 meV in the second, and that gain is counted. One that runs out of steps may have up to 50 meV left. The size correction (after Kumagai and Oba) uses a static permittivity of 15.3 to 18.1 by axis.", "Only the nearest neighbours are listed, so longer bonds may be left out.", "The remaining notes are on the crystal's structure and ground state.", "Dy is calculated as trivalent, with its 4f electrons held in the core, so their moment and levels are left out. Its PAW file is pslibrary's, regenerated with an added f projector that was set by agreement with VASP.", "The gap in r²SCAN is usually too narrow, but the 4f levels that are left out, above all Pr's and Tb's, can really lie inside a wide gap, and make the real one narrower still."], "caution": "Some of these results are doubtful; see the notes after them.", "structure": {"cell": {"a": 15.536, "b": 3.796, "c": 6.727}, "sites": [["Dy", "4c", 0.0408, 0.25, 0.2054], ["Dy", "4c", 0.1645, 0.25, 0.7557], ["O", "4c", 0.0307, 0.25, 0.8689], ["S", "4c", 0.3187, 0.25, 0.5454], ["S", "4c", 0.4004, 0.25, 0.0133]], "relaxed_in": "r²SCAN", "starting_structure": "a measured one from the Crystallography Open Database"}, "values": {"host_band_gap_eV": 3.13, "stable_charges": [0, -1], "transition_levels": [{"charges": "0/-1", "above_valence_band_eV": 0.68, "below_conduction_band_eV": 2.45}]}, "ground_state": {"method": "r²SCAN", "program": "our DFT code", "energy_above_hull_meV_per_atom": 12, "magnetic_order_without_4f_moments": "none"}, "notes_on_the_results": {"notes": ["VASP then ran HSE06 on four of the defect's structures and on the perfect cell, with the atoms held. Those are the states that were stable in r²SCAN or might become so, and the hybrid hasn't tested any other charge. The valence-band top is the perfect cell's highest level, moved by r²SCAN's step from its k-point to the true top, and the gap of 3.1 eV is HSE06's by our DFT code. The 4f electrons of Dy are held in the core, so any band edge, level or trapping that they would bring is left out.", "As the Fermi level rises through the gap, the defect's charge goes from 0 to −1. (0/−1) lies 0.68 eV above the valence-band top and 2.45 eV below the conduction-band bottom. No positive state was found to be stable in the gap (though the crossing (+1/0) lies only 0.25 eV inside the valence band).", "Counting from the valence-band top, the study from r²SCAN's energies, in the same gap, has (+1/0) unsettled at 0.17 eV; (0/−1) at 0.83 eV. That study's energy at a charge of 0 isn't plain r²SCAN's, whose self-interaction tends to spread a carrier. The trapped hole's energy is taken from its orbital, as calculated in the same structure without that carrier.", "At a charge of −1, it has 4 Dy at 2.14 to 2.22 Å, where O had 4 Dy at 2.21 to 2.27 Å. At a charge of 0, with one unpaired electron and 55% of the atoms' spin on one N, it has 4 Dy at 2.24 to 2.31 Å, where O had 4 Dy at 2.21 to 2.27 Å.", "With self-interaction taken out, the study in r²SCAN traps a hole 0.83 eV from the valence-band top, at a charge of 0. Methods can differ by half an eV or more on such a carrier, even on one structure.", "HSE06 often makes so wide a gap too narrow, by a few tenths of an eV or, in the widest, by over 2 eV, so levels may lie further from one edge or both than is given, and one just inside the true gap may be missed.", "Another form of this crystal is 3 meV per atom lower, so this one may be unstable to a distortion that this supercell can't hold."]}, "run_times": {"this_property": ["Our DFT code, r²SCAN single point (20 atoms, 24 k-points): 19 s on 4 vCPUs (Intel Xeon).", "Our DFT code, HSE06 single point (20 atoms, 24 k-points): 2.0 min on 16 vCPUs (AMD EPYC).", "Our DFT code, r²SCAN single point with band energies (20 atoms, 64 k-points, bands at 4 k-points): 28 s on 4 vCPUs (Intel Xeon).", "Our DFT code, r²SCAN DFPT Γ-point phonons, permittivity and Born charges with their ground state (20 atoms, 40 k-points, 384-point k-mesh for the field's response in a reduced basis): 12 min on 16 vCPUs (AMD EPYC).", "pydefect, finite-size charge corrections, 17 runs: 1 to 4 s each on 4 vCPUs, summing to 39 s.", "Its runs, timed or not, include those on the perfect crystal, and the semilocal search for the defect's structures."]}}